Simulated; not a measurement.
{"material": "amorphous SiO₂/largely crystalline HfO₂ with an oxide layer of 75% Sn and 25% Ga", "family": "dipole layers between amorphous silica and largely crystalline hafnia", "design": {"dopant": "Sn", "codopant": "Ga", "share": 25}, "added_cations_1e14_per_cm2": {"Ga": 1.81, "Sn": 5.44}, "method": "Learned potentials made this structure. NEP89 quenched the two films, and PET-MAD relaxed them, and then, with every mass set to 25 u, melted the middle of the stack at 5000 K, held it at 3200 K for 4.5 ps, cooled it to 1400 K in 9 ps and then to 100 K, and relaxed it. r²SCAN at 500 eV (PAW, Γ point, dipole correction) then relaxed it for up to 12 steps, towards 0.12 eV/Å. Atoms tagged 0 stayed where the potentials put them, and those tagged 2 moved as one body. The undoped stacks' and crystalline oxides' values were calculated beforehand in the DFT code, with the same PAW files. A threshold shift is the vacuum step of a blank, which is the same stack with a layer of HfO₂, less this stack's.", "check_against_measurements": "This method missed its check: for six elements, differences between mean shifts were 0.32 V off, where 0.25 was allowed and predicting no change gives 0.44. That supports a large change's direction, and not its size. The other quantities are unchecked. No measured shift was compared for Ga. No measured shift was compared for Sn.", "limits": "There is no silicon channel, gate metal or fixed charge, and the layer was put at the interface by hand. The potentials have no explicit long-range electrostatics. PET-MAD's energies favour large dipoles more than r²SCAN's do, so it probably exaggerates differences between layers. The slab's free faces can set its gap. The melt's height is fixed by an assumed volume for each oxide, which the added thickness mostly repeats.", "note": "This is one small glass. Its step scatters from glass to glass by 0.6 to 1.2 V, depending on the layer, so only the mean of many is a prediction. A state's shares are as the DFT code divides it among the atoms, and another division would give other shares.", "zero_of_the_shifts": "The blank only adds HfO₂ to HfO₂, which should shift nothing, yet its vacuum step lies 0.26 ± 0.05 V from that of the stack with no layer, for an unknown cause. So the zero of these shifts is unsure by about that much, and those from the blank were mostly more negative than the measured ones.", "threshold_shift_of_all_cells_V": {"mean": 0.114, "standard_error": 0.069, "cells": 120, "mean_from_the_stack_with_no_layer": 0.375}, "left_out_of_the_mean_because": "the gap was under 0.2 eV", "r2SCAN": {"vacuum_step_hafnia_less_silica_eV": -1.014, "slab_gap_eV": 0.038, "highest_filled_state_shares": {"O": 0.95, "Si": 0.0, "Hf": 0.03, "Ga": 0.01, "Sn": 0.01}, "lowest_empty_state_shares": {"O": 0.96, "Si": 0.01, "Hf": 0.02, "Ga": 0.01, "Sn": 0.01}, "threshold_shift_V": -0.57, "largest_force_left_eV_per_angstrom": 0.081, "dopants": {"Ga": {"effective_coordination_number": 4.21, "oxygen_bond_angstrom": 1.872, "share_of_its_oxygens_on_Si": 0.22, "share_of_its_oxygens_on_Hf": 0.56}, "Sn": {"effective_coordination_number": 4.61, "oxygen_bond_angstrom": 2.038, "share_of_its_oxygens_on_Si": 0.43, "share_of_its_oxygens_on_Hf": 0.48}}, "Si_O_Si_bridges": 42, "oxygens_on_one_Si": 12, "O_O_bonds": 0}, "structure_from_the_learned_potentials": {"cell_angstrom": [10.5, 10.5, 29.0], "elements": "O O Si O O O O Si O O O Si O O O Si O Si Si O O O O O O O Si O Si Si O O O Si O O Si O Si O Si O O O O Si O O Si O Si O O O O Si O O Si O O Si Si O O Si Si O Si Si O O O Hf O Hf O Hf Hf Hf Hf Hf O O O O O Hf O O O O O O O Hf O Hf O Hf O Hf O O Hf O Hf O Hf O O O Hf O O O O Hf O O O O O Hf O Hf Hf O O O Hf O Hf O O O O Hf O Hf O O O O Ga Sn O O Sn O Sn O O O O Sn O O Ga O O O Sn O Sn O O", "tags": "01110110011110011111010011011001010100000110011000001100011110110000110111122212122222121112121122212221112212111122212212121121121111112222212111111111111111111111111", "positions_angstrom": [[8.967, 6.445, 8.179], [2.272, 4.892, 18.453], [1.659, 4.138, 11.883], [4.799, 6.555, 9.907], [9.405, 0.626, 8.066], [4.524, 4.202, 16.119], [9.092, 4.883, 10.202], [9.169, 3.607, 6.31], [5.308, 5.463, 5.352], [5.394, 4.809, 11.761], [6.586, 8.031, 12.558], [7.93, 7.594, 11.8], [4.152, 7.496, 12.019], [7.286, 8.563, 7.943], [1.901, 3.538, 7.592], [9.883, 10.127, 12.073], [5.861, 2.186, 11.014], [2.05, 4.306, 8.991], [8.813, 0.056, 9.449], [5.293, 10.01, 11.294], [4.008, 9.13, 7.432], [3.653, 4.601, 9.025], [6.119, 5.39, 7.784], [0.86, 5.498, 8.853], [5.847, 2.935, 13.599], [7.314, 9.709, 20.235], [3.455, 10.267, 8.428], [7.845, 3.734, 12.096], [5.16, 8.779, 12.388], [6.698, 5.622, 6.232], [3.082, 10.198, 5.27], [2.762, 9.598, 9.707], [2.336, 0.606, 7.604], [0.781, 5.717, 16.25], [7.866, 4.524, 5.885], [8.975, 8.792, 11.975], [9.377, 0.523, 6.439], [7.292, 7.122, 5.877], [1.704, 3.716, 5.99], [3.676, 7.601, 5.137], [1.979, 0.696, 6.009], [9.545, 0.586, 10.798], [8.559, 6.241, 12.412], [3.804, 6.419, 7.316], [4.608, 0.813, 8.95], [3.682, 8.392, 14.885], [7.212, 0.335, 9.638], [8.884, 2.026, 5.986], [8.414, 7.812, 8.854], [9.402, 3.874, 7.896], [4.685, 5.792, 8.508], [0.396, 0.261, 5.861], [1.661, 3.505, 10.348], [3.55, 9.148, 16.346], [2.661, 4.949, 5.427], [9.754, 5.168, 8.8], [0.123, 4.007, 5.628], [9.854, 6.037, 15.403], [6.22, 3.392, 12.142], [7.342, 5.598, 15.403], [7.652, 7.373, 10.218], [7.172, 8.71, 6.309], [9.034, 4.804, 11.807], [4.564, 9.284, 13.795], [8.358, 9.813, 5.94], [4.127, 9.036, 5.816], [3.829, 6.07, 5.734], [2.122, 2.226, 5.433], [4.298, 5.957, 11.39], [5.713, 0.734, 10.247], [5.762, 9.239, 5.643], [9.409, 9.001, 9.283], [5.692, 4.708, 18.162], [7.247, 3.16, 18.551], [3.626, 0.263, 18.334], [3.845, 9.475, 22.329], [0.344, 5.594, 23.809], [2.092, 1.638, 23.432], [4.043, 8.664, 18.416], [7.341, 4.231, 22.339], [5.577, 5.89, 19.778], [2.094, 6.891, 23.437], [9.083, 5.641, 21.857], [7.345, 8.039, 23.863], [9.081, 0.39, 21.846], [0.343, 8.037, 23.859], [3.955, 9.795, 20.316], [0.343, 4.228, 22.334], [2.16, 2.655, 16.8], [1.686, 0.875, 14.925], [9.239, 2.364, 18.366], [5.596, 8.361, 22.048], [7.163, 2.937, 16.408], [2.092, 5.64, 21.853], [2.131, 8.402, 18.973], [0.263, 8.603, 18.104], [7.341, 2.786, 23.861], [7.343, 9.477, 22.329], [9.09, 3.115, 22.045], [9.012, 5.858, 19.567], [9.092, 8.361, 22.045], [0.342, 9.476, 22.33], [7.338, 0.344, 23.803], [0.204, 4.497, 20.135], [7.427, 8.512, 18.35], [0.257, 9.694, 20.166], [9.089, 1.64, 23.431], [5.591, 3.114, 22.047], [1.991, 0.341, 19.661], [5.594, 5.643, 21.855], [7.357, 1.671, 19.949], [7.19, 8.142, 16.332], [0.721, 3.176, 18.688], [4.105, 4.424, 20.19], [3.844, 0.341, 23.802], [2.095, 3.111, 22.042], [0.343, 2.784, 23.854], [9.144, 0.688, 19.704], [5.59, 0.391, 21.843], [3.844, 8.036, 23.859], [7.34, 7.029, 19.802], [2.093, 8.361, 22.045], [9.111, 7.263, 17.892], [5.595, 6.89, 23.442], [5.392, 7.159, 17.921], [3.845, 3.597, 18.2], [5.591, 1.637, 23.432], [0.166, 7.066, 19.769], [2.559, 2.327, 19.238], [0.335, 0.343, 23.802], [5.637, 0.534, 19.707], [1.239, 6.988, 17.102], [2.025, 6.338, 19.792], [8.987, 9.815, 18.23], [4.577, 1.334, 15.744], [0.399, 1.657, 20.05], [7.34, 5.594, 23.819], [9.092, 6.891, 23.441], [3.84, 2.783, 23.861], [3.843, 4.228, 22.336], [2.09, 0.388, 21.849], [1.193, 0.002, 17.705], [3.843, 5.593, 23.811], [3.94, 7.098, 19.934], [5.554, 2.782, 15.381], [1.335, 3.062, 14.923], [2.062, 3.12, 13.049], [9.724, 0.211, 13.557], [2.915, 0.699, 16.54], [0.128, 4.45, 17.119], [1.781, 8.232, 10.789], [4.384, 6.964, 15.097], [0.947, 9.63, 12.128], [5.825, 9.726, 18.218], [1.769, 5.014, 15.194], [0.695, 9.701, 14.48], [8.332, 4.822, 17.964], [10.13, 8.807, 15.89], [8.774, 7.427, 15.936], [9.855, 3.062, 14.862], [7.336, 4.453, 20.238], [2.786, 5.365, 11.673], [5.61, 5.946, 16.283], [5.344, 2.233, 18.616], [8.737, 4.225, 16.009], [0.107, 4.604, 12.213], [2.154, 8.362, 14.305]]}, "structure_after_r2SCAN": {"cell_angstrom": [10.5, 10.5, 29.0], "elements": "O O Si O O O O Si O O O Si O O O Si O Si Si O O O O O O O Si O Si Si O O O Si O O Si O Si O Si O O O O Si O O Si O Si O O O O Si O O Si O O Si Si O O Si Si O Si Si O O O Hf O Hf O Hf Hf Hf Hf Hf O O O O O Hf O O O O O O O Hf O Hf O Hf O Hf O O Hf O Hf O Hf O O O Hf O O O O Hf O O O O O Hf O Hf Hf O O O Hf O Hf O O O O Hf O Hf O O O O Ga Sn O O Sn O Sn O O O O Sn O O Ga O O O Sn O Sn O O", "tags": "01110110011110011111010011011001010100000110011000001100011110110000110111122212122222121112121122212221112212111122212212121121121111112222212111111111111111111111111", "positions_angstrom": [[8.967, 6.445, 8.179], [2.636, 5.401, 18.229], [1.767, 4.238, 11.833], [4.813, 6.609, 9.874], [9.405, 0.626, 8.066], [4.776, 4.452, 16.053], [9.129, 4.906, 10.218], [9.169, 3.607, 6.31], [5.308, 5.463, 5.352], [5.535, 4.833, 11.665], [6.864, 8.26, 12.608], [8.106, 7.617, 11.819], [4.455, 7.483, 12.1], [7.286, 8.563, 7.943], [1.901, 3.538, 7.592], [9.953, 10.16, 12.055], [5.935, 2.194, 10.978], [2.061, 4.327, 8.97], [8.811, 0.043, 9.425], [5.362, 10.012, 11.231], [4.008, 9.13, 7.432], [3.666, 4.609, 9.024], [6.119, 5.39, 7.784], [0.86, 5.498, 8.853], [5.942, 3.036, 13.542], [7.666, 10.106, 20.11], [3.455, 10.267, 8.428], [7.969, 3.692, 12.079], [5.371, 8.841, 12.371], [6.698, 5.622, 6.232], [3.082, 10.198, 5.27], [2.764, 9.598, 9.709], [2.336, 0.606, 7.604], [1.054, 6.056, 15.998], [7.866, 4.524, 5.885], [9.332, 8.657, 11.955], [9.377, 0.523, 6.439], [7.292, 7.122, 5.877], [1.704, 3.716, 5.99], [3.676, 7.601, 5.137], [1.979, 0.696, 6.009], [9.503, 0.569, 10.797], [8.58, 6.207, 12.449], [3.804, 6.419, 7.316], [4.608, 0.813, 8.95], [3.861, 8.634, 14.846], [7.22, 0.333, 9.574], [8.884, 2.026, 5.986], [8.414, 7.812, 8.854], [9.402, 3.874, 7.896], [4.685, 5.792, 8.508], [0.396, 0.261, 5.861], [1.715, 3.543, 10.347], [3.784, 9.475, 16.26], [2.661, 4.949, 5.427], [9.754, 5.168, 8.8], [0.123, 4.007, 5.628], [10.1, 6.366, 15.212], [6.334, 3.412, 12.059], [7.626, 6.155, 15.495], [7.71, 7.405, 10.264], [7.172, 8.71, 6.309], [9.124, 4.808, 11.812], [4.782, 9.432, 13.749], [8.358, 9.813, 5.94], [4.127, 9.036, 5.816], [3.829, 6.07, 5.734], [2.122, 2.226, 5.433], [4.435, 5.998, 11.37], [5.746, 0.747, 10.197], [5.762, 9.239, 5.643], [9.422, 8.998, 9.261], [5.97, 5.135, 18.077], [7.563, 3.54, 18.48], [3.895, 0.646, 18.231], [4.196, 9.866, 22.227], [0.694, 5.985, 23.706], [2.443, 2.03, 23.33], [4.4, 9.065, 18.276], [7.691, 4.622, 22.237], [5.977, 6.31, 19.713], [2.444, 7.282, 23.335], [9.434, 6.033, 21.755], [7.696, 8.43, 23.761], [9.432, 0.782, 21.743], [0.694, 8.428, 23.757], [4.287, 10.169, 20.186], [0.694, 4.619, 22.232], [2.36, 2.978, 16.685], [1.849, 1.145, 14.842], [9.543, 2.726, 18.246], [5.947, 8.752, 21.946], [7.402, 3.378, 16.313], [2.443, 6.032, 21.751], [2.497, 8.636, 18.765], [0.586, 8.937, 18.024], [7.691, 3.177, 23.759], [7.693, 9.868, 22.227], [9.44, 3.506, 21.943], [9.369, 6.237, 19.481], [9.443, 8.752, 21.943], [0.693, 9.867, 22.228], [7.688, 0.735, 23.701], [0.553, 4.869, 19.995], [7.763, 8.958, 18.307], [0.648, 10.065, 20.059], [9.439, 2.032, 23.329], [5.942, 3.506, 21.945], [2.32, 0.77, 19.608], [5.945, 6.034, 21.753], [7.698, 2.062, 19.859], [7.701, 8.938, 16.176], [0.974, 3.544, 18.544], [4.356, 4.884, 20.068], [4.195, 0.732, 23.7], [2.445, 3.503, 21.94], [0.694, 3.176, 23.752], [9.485, 1.067, 19.627], [5.941, 0.783, 21.741], [4.194, 8.427, 23.757], [7.7, 7.432, 19.737], [2.444, 8.753, 21.943], [9.374, 7.622, 17.787], [5.945, 7.281, 23.339], [5.909, 7.641, 17.721], [4.128, 3.977, 18.122], [5.942, 2.028, 23.33], [0.541, 7.407, 19.602], [2.841, 2.753, 19.118], [0.686, 0.735, 23.7], [5.972, 0.94, 19.636], [1.491, 7.395, 16.782], [2.441, 6.712, 19.718], [9.371, 10.192, 18.155], [4.821, 1.598, 15.728], [0.716, 2.057, 19.951], [7.69, 5.986, 23.717], [9.442, 7.283, 23.339], [4.19, 3.175, 23.759], [4.194, 4.619, 22.234], [2.441, 0.78, 21.747], [1.494, 0.345, 17.644], [4.194, 5.985, 23.709], [4.367, 7.516, 19.766], [5.813, 3.022, 15.326], [1.517, 3.338, 14.831], [2.222, 3.227, 12.989], [9.738, 0.244, 13.537], [3.102, 1.014, 16.436], [0.438, 4.858, 16.973], [1.85, 8.313, 10.89], [4.515, 7.198, 15.161], [1.084, 9.88, 12.115], [6.157, 10.174, 18.12], [2.012, 5.302, 14.961], [0.912, 9.974, 14.328], [8.663, 5.178, 17.878], [10.435, 9.06, 15.835], [8.983, 7.701, 15.865], [10.038, 3.359, 14.812], [7.656, 4.844, 20.124], [2.904, 5.45, 11.641], [5.8, 6.193, 16.248], [5.646, 2.652, 18.581], [9.009, 4.613, 15.928], [0.214, 4.684, 12.201], [2.354, 8.614, 14.232]]}, "run_times": ["melt and quench of 2 cells with the learned potential PET-MAD, 64 runs (167 atoms): 2,105 to 6,058 s each on 4 vCPUs (AMD EPYC, Intel Xeon).", "r²SCAN relaxation, 128 runs (167 atoms): 113 to 1,350 s each on 16 vCPUs (AMD EPYC, Intel Xeon).", "HSE06 single point, 4 runs (167 atoms): 551 to 1,048 s each on 16 vCPUs (Intel Xeon)."]}